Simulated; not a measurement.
{"formula": "Ti3FePd2Al3", "space_group": "P-62m", "property": "plasma frequency and Fermi velocity", "method": {"name": "r²SCAN", "program": "The DFT code and BoltzTraP2 26.3.1", "known_error": "In our tests on 28 metals, its plasma frequencies missed the measured ones by 13% in the median and were mostly too high, most of all in the magnets Fe and FeSn, at 1.7 and 2.6 times the measured."}, "notes": ["BoltzTraP2 interpolated the bands from 144 irreducible k-points. The sums over the Fermi surface are at 300 K, without spin–orbit coupling. The plasma frequency is Drude's, unscreened. All electrons are taken to have one mean free path λ, which isn't calculated. Correlations that make electrons heavier are left out.", "These are the figures of the magnetic order that is given, and can change much with that order.", "The remaining notes are on the crystal's structure and ground state.", "r²SCAN puts the magnetic metals Cr, Fe and Co too low in energy beside many of their compounds, so one that has been made can seem unstable, most of all where that element is among its competing phases.", "r²SCAN can give a metal moments that are too large, or that the real one lacks, and can choose the wrong order."], "structure": {"cell": {"a": 7.313, "c": 2.914}, "sites": [["Ti", "3f", 0.2598, 0, 0], ["Fe", "1b", 0, 0, 0.5], ["Pd", "2c", "1/3", "2/3", 0], ["Al", "3g", 0.6169, 0, 0.5]], "relaxed_in": "r²SCAN", "starting_structure": "a calculated one from the Alexandria database"}, "values": {"plasma_frequency_eV": 2.44, "rms_fermi_velocity_1e5_m_per_s": 2.75, "resistivity_times_mean_free_path_1e-16_ohm_m2": 24.3, "lowest_plasma_frequency_eV": 1.7, "highest_plasma_frequency_eV": 3.47, "resistivity_times_mean_free_path_along_best_axis_1e-16_ohm_m2": 12.4, "resistivity_times_mean_free_path_along_worst_axis_1e-16_ohm_m2": 46.7, "spin_polarisation_of_current_percent": -4}, "ground_state": {"method": "r²SCAN", "program": "dft", "energy_above_hull_meV_per_atom": 53, "magnetic_order": "ferrimagnetic"}, "notes_on_the_results": {"notes": ["The plasma frequency is 1.70 eV in the ab plane and 3.47 along c, with a root mean square of 2.44.", "The resistivity times λ is 46.7 × 10⁻¹⁶ Ω m² in the ab plane and 12.4 along c, with a harmonic mean of 24.3.", "The mean plasma frequency is 1.69 eV for the majority spin and 1.76 eV for the minority spin, which add in squares. In these sums the two spins have 0.32 and 0.14 states per eV and atom, with root-mean-square velocities of 2.28 and 3.59 × 10⁵ m/s. With one relaxation time, the current's spin polarisation is 4%, in favour of the minority spin."]}, "run_times": {"this_property": ["r²SCAN single point with band energies, 3 runs (9 atoms, 833 k-points, spin-polarised): from 22 s (bands at 72 k-points) to 32 s (bands at 320 k-points) on 16 vCPUs (AMD EPYC), summing to 83 s.", "BoltzTraP2, band interpolation and Boltzmann transport, 2 runs (9 atoms, 9 bands): 5 s (72 irreducible k-points) and 6 s (144 irreducible k-points) on 4 vCPUs (AMD EPYC).", "Together these used 23 vCPU-minutes."]}}